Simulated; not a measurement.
{"formula": "Fe5P6TeO24", "space_group": "P1", "property": "effective masses", "method": {"name": "r²SCAN+U without spin–orbit coupling or phonons, as the bare bands' conductivity masses, averaged over each edge's carriers at 300 K", "program": "The DFT code and BoltzTraP2 26.3.1"}, "notes": ["A carrier's mass is the harmonic mean over directions.", "The distance to the next band is the least at one k-point, among the states within 0.1 eV of the edge.", "A density-of-states mass is that of one band with both spins which would hold as many carriers.", "The moments are held in their order, which a real crystal may have lost at 300 K. Another order, even of nearly the same energy, can halve or double a heavy mass.", "Values are capped at 50 mₑ. A heavier mass is only rough, and the interpolation's noise can make it far too light.", "These masses can depend strongly on the U, and with the same U two codes differed by a quarter in one of our tests. Real carriers in such a crystal may hop as small polarons, which are left out.", "Coordinates of k are in the reciprocal axes of the conventional cell.", "The remaining notes are on the crystal's structure and ground state.", "In our tests on oxides, the gap in r²SCAN with a U missed measured ones by 0.5 eV on average, and was about as often too wide as too narrow.", "r²SCAN+U can choose the wrong magnetic order, or give one to a crystal that really has none.", "With a U, an order of the d orbitals can distort a crystal far more than it really does."], "caution": "Some of these results are doubtful; see the notes after them.", "structure": {"cell": {"a": 8.462, "b": 8.513, "c": 8.528, "alpha": 60.98, "beta": 61.19, "gamma": 61.21}, "sites": [["Fe", "1a", 0, 0, 0], ["Fe", "1a", 0.1384, 0.1408, 0.1424], ["Fe", "1a", 0.3497, 0.3486, 0.351], ["Fe", "1a", 0.4951, 0.4947, 0.4972], ["Fe", "1a", 0.6402, 0.6417, 0.6433], ["P", "1a", 0.0507, 0.4445, 0.7428], ["P", "1a", 0.2486, 0.9487, 0.5387], ["P", "1a", 0.4425, 0.7415, 0.0519], ["P", "1a", 0.5354, 0.249, 0.9502], ["P", "1a", 0.7421, 0.0494, 0.4436], ["P", "1a", 0.946, 0.5352, 0.2512], ["Te", "1a", 0.8489, 0.8494, 0.852], ["O", "1a", 0.0354, 0.5969, 0.8068], ["O", "1a", 0.047, 0.2571, 0.9091], ["O", "1a", 0.0786, 0.9389, 0.7399], ["O", "1a", 0.1046, 0.5002, 0.3103], ["O", "1a", 0.1808, 0.9874, 0.385], ["O", "1a", 0.248, 0.4213, 0.5905], ["O", "1a", 0.2529, 0.9059, 0.0512], ["O", "1a", 0.3053, 0.107, 0.5074], ["O", "1a", 0.3828, 0.1803, 0.9856], ["O", "1a", 0.4003, 0.752, 0.5685], ["O", "1a", 0.4203, 0.586, 0.2455], ["O", "1a", 0.5014, 0.3041, 0.1099], ["O", "1a", 0.5106, 0.6765, 0.8879], ["O", "1a", 0.5625, 0.4038, 0.7557], ["O", "1a", 0.5888, 0.245, 0.4204], ["O", "1a", 0.5929, 0.8074, 0.0399], ["O", "1a", 0.6753, 0.8874, 0.5049], ["O", "1a", 0.7382, 0.0806, 0.9397], ["O", "1a", 0.7484, 0.562, 0.4037], ["O", "1a", 0.8061, 0.0317, 0.5976], ["O", "1a", 0.8894, 0.5098, 0.6729], ["O", "1a", 0.9084, 0.0504, 0.2562], ["O", "1a", 0.9374, 0.7372, 0.0828], ["O", "1a", 0.9831, 0.3844, 0.1812]], "relaxed_in": "r²SCAN+U (U = 2.5 eV on Fe)", "starting_structure": "a calculated one from the Materials Project"}, "values": {"electron_mass_mₑ": 2.6, "electron_masses_by_direction_mₑ": {"at 21° from the normal to the bc plane": 2.4, "at 18° from the normal to the ac plane": 2.5, "at 10° from [011]": 3.0}, "electron_density_of_states_mass_mₑ": 1.5, "effective_density_of_conduction_states_at_300_K_per_cm3": 4.6e+19, "conduction_bottom_at": "Γ", "distance_to_the_next_conduction_band_of_its_spin_eV": 1.43, "distance_to_the_conduction_bottom_of_the_other_spin_eV": 1.58, "hole_mass_mₑ": "over 50", "hole_masses_by_direction_mₑ": {"at 17° from the normal to the ab plane": "over 50", "at 14° from [1−10]": "over 50", "at 20° from [110]": "over 50"}, "hole_density_of_states_mass_mₑ": 17, "effective_density_of_valence_states_at_300_K_per_cm3": 1.8e+21, "valence_top_at": "zone-boundary point k = (0, 0, 0.5)", "distance_to_the_next_valence_band_of_its_spin_eV": 0.35, "distance_to_the_valence_top_of_the_other_spin_eV": 0.34}, "ground_state": {"method": "r²SCAN+U", "program": "dft", "energy_above_hull_meV_per_atom": 62, "magnetic_order": "ferrimagnetic"}, "notes_on_the_results": {"notes": ["Holes, whose edge lies at the zone-boundary point k = (0, 0, 0.5): 630 mₑ at 17° from the normal to the ab plane, 1500 at 14° from [1−10] and 1800 at 20° from [110], with a harmonic mean of 1100. Their density-of-states mass, that of one band with both spins which would hold as many carriers as all their valleys do, is 17.5 mₑ. At the edge's own wavevector, the next band of its spin lies 0.36 eV lower. Among the states within 0.1 eV of the edge, that vertical distance falls to about 0.35 eV. The other spin's edge lies about 0.34 eV lower.", "The gap of these bands, 0.19 eV, is well under HSE06's, 0.58, but HSE06 can overstate the gaps of such compounds, so either may be the nearer.", "The real crystal may be a metal, without these band edges.", "The remaining notes are on the crystal's structure and ground state.", "The crystal's structure is within 0.1 Å of space group R3.", "The crystal's relaxation began in space group R3 with 36 atoms in the primitive cell, and didn't keep that symmetry.", "The ground state's band edges weren't searched for again with spin–orbit coupling, so its gap with that may be too wide."], "on_the_method": {"known_error": "We have no test on magnets or on bands as narrow as its holes', whose masses depend strongly on the functional and the U, and whose real carriers often hop as small polarons."}}, "run_times": {"this_property": ["r²SCAN+U single point with band energies, 5 runs (36 atoms, 108 k-points, spin-polarised): from 92 s (bands at 1 k-point) to 6.4 min (bands at 320 k-points) on 16 vCPUs (AMD EPYC), summing to 21 min.", "BoltzTraP2, band interpolation and Boltzmann transport (36 atoms, 4 bands, 330 irreducible k-points): 3 s on 4 vCPUs (Intel Xeon).", "Together these used 5.6 vCPU-hours."]}}